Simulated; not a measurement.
{"formula": "V12AuGa3", "space_group": "Pmmm", "property": "a calculation that gave no result", "of": {"calculation": "magnetocrystalline anisotropy", "settings": {"functional": "r2SCAN", "self-consistent": false}}, "method": {"name": "magnetocrystalline anisotropy, for the crystal as relaxed in r²SCAN", "program": "dft"}, "notes": ["The remaining notes are on the crystal's structure and ground state.", "r²SCAN can give a metal moments that are too large, or that the real one lacks, and can choose the wrong order."], "caution": "The crystal's structure or ground state is in some doubt; see the notes after the results.", "structure": {"cell": {"a": 4.821, "b": 4.816, "c": 9.654}, "sites": [["V", "2i", 0.248, 0, 0], ["V", "2j", 0.2502, 0, 0.5], ["V", "2r", 0, 0.5, 0.1248], ["V", "2r", 0, 0.5, 0.3733], ["V", "4v", 0.5, 0.2496, 0.2528], ["Au", "1f", 0.5, 0.5, 0], ["Ga", "1h", 0.5, 0.5, 0.5], ["Ga", "2q", 0, 0, 0.2505]], "relaxed_in": "r²SCAN", "starting_structure": "a calculated one from the Alexandria database"}, "ground_state": {"method": "r²SCAN", "program": "dft", "energy_above_hull_meV_per_atom": 20, "magnetic_order": "antiferromagnetic"}, "notes_on_the_results": {"notes": ["The anisotropy is not settled, since the spins' response to spin–orbit coupling comes out unstable. An unstable response may be the method's fault, or the calculated collinear order may be no minimum.", "The remaining notes are on the crystal's structure and ground state.", "In its magnetic order, a distortion shifts atoms by up to 0.08 Å, which is averaged out in the structure that is given."]}, "run_times": {"this_calculation": ["r²SCAN single point with force-theorem magnetic anisotropy, stopped by an error, 3 runs (16 atoms, 160 k-points, spin-polarised): 3.1 to 13 min each on 16 vCPUs, summing to 22 min."]}}